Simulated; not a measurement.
{"formula": "Pd3Pt3B2", "space_group": "Cmcm", "property": "electric field gradients and quadrupole couplings", "method": {"name": "r²SCAN", "program": "our DFT code", "known_error": "These runs use's own PAW data, which differ from the ground state's."}, "notes": ["The gradients are for atoms at rest. Vzz is the tensor's principal value of largest size. A coupling is the size of eQVzz/h, for the isotope's tabulated quadrupole moment Q (Stone, IAEA, INDC(NDS)-0833, 2021). A site's number counts its element's sites in the structure's order.", "Spin–orbit coupling is left out, which can move the gradients at and beside Pt. In our tests it moved some heavy elements' by next to nothing, and Bi's in Bi₂Se₃ by over half."], "caution": "Some of these results are doubtful; see the notes after them.", "structure": {"cell": {"a": 3.718, "b": 10.321, "c": 11.146}, "sites": [["Pd", "4c", 0, 0.1354, 0.25], ["Pd", "8f", 0, 0.4872, 0.1262], ["Pt", "4c", 0, 0.8323, 0.25], ["Pt", "8f", 0, 0.1501, 0.0074], ["B", "8f", 0, 0.3111, 0.6136]], "relaxed_in": "r²SCAN", "starting_structure": "a calculated one from the Alexandria database"}, "values": {"sites": {"Pd1": {"Vzz_1e21_V_per_m2": 1.98, "asymmetry": 0.58, "isotope": "105Pd", "quadrupole_coupling_size_MHz": 31.6, "highest_NQR_line_MHz": 8.97}, "Pd2": {"Vzz_1e21_V_per_m2": 8.34, "asymmetry": 0.34, "isotope": "105Pd", "quadrupole_coupling_size_MHz": 133, "highest_NQR_line_MHz": 39.1}, "Pt1": {"Vzz_1e21_V_per_m2": 1.93, "asymmetry": 0.82, "Vzz_axis": "along a"}, "Pt2": {"Vzz_1e21_V_per_m2": -3.66, "asymmetry": 0.07, "Vzz_axis": "towards a neighbouring B"}, "B": {"Vzz_1e21_V_per_m2": -0.61, "asymmetry": 0.31, "isotope": "11B", "quadrupole_coupling_size_MHz": 0.599, "highest_NQR_line_MHz": 0.304}}}, "ground_state": {"method": "r²SCAN", "program": "our DFT code", "energy_above_hull_meV_per_atom": 23, "magnetic_order": "none"}, "notes_on_the_results": {"notes": ["At Pt1, a coarser mesh of k-points changes the gradient by 16%.", "At Pt2, a coarser mesh of k-points changes the gradient by 6%.", "By Löwdin's projections in our DFT code, Pt1's d orbitals hold 8.93 electrons, and dxy + dx²−y² − (dxz + dyz)/2 − dz² is −0.25, with z along the axis of Vzz; Pt2's d orbitals hold 8.87 electrons, and dxy + dx²−y² − (dxz + dyz)/2 − dz² is +0.08, with z along the axis of Vzz. These counts move charge from anions to cations, so they compare only between sites with like neighbours, and to about 0.03 electron. A positive imbalance makes Vzz more positive, but uneven p orbitals, which aren't counted, often outweigh it.", "The gradient at Pd1, Pd2, Pt1 and Pt2 is what is left of large parts that cancel. In our repeats of gradients over 0.3 × 10²¹ V/m² that passed our other checks, our DFT code's and VASP's sizes differed by over a quarter at 3 of 36 sites of Pd.", "At Pd1, Pd2 and B, a coarser mesh of k-points may change the gradient by up to a quarter, or by 0.04 × 10²¹ V/m² where it is small.", "We haven't compared a gradient at Pt1 and Pt2 with measurement, so the known error doesn't cover it.", "Where the asymmetry is near 1, Vzz's sign and axis say little."]}, "run_times": {"this_property": ["Our DFT code, r²SCAN single point with electric field gradients (16 atoms, 882 k-points): 59 s on 4 vCPUs (Intel Xeon).", "Our DFT code, r²SCAN single point with electric field gradients on a coarser k-mesh as a check (16 atoms, 450 k-points): 2.1 min on 4 vCPUs (Intel Xeon).", "Our DFT code, r²SCAN single point (16 atoms, 450 k-points): 54 s on 16 vCPUs (Intel Xeon).", "Together these used 27 vCPU-minutes."]}}